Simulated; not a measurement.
{"material": "amorphous SiO₂/largely crystalline HfO₂ with an oxide layer of 75% Li and 25% Al", "family": "dipole layers between amorphous silica and largely crystalline hafnia", "design": {"dopant": "Al", "codopant": "Li", "share": 75}, "added_cations_1e14_per_cm2": {"Al": 1.81, "Li": 5.44}, "method": "Learned potentials made this structure. NEP89 quenched the two films, and PET-MAD relaxed them, and then, with every mass set to 25 u, melted the middle of the stack at 5000 K, held it at 3200 K for 4.5 ps, cooled it to 1400 K in 9 ps and then to 100 K, and relaxed it. r²SCAN at 500 eV (PAW, Γ point, dipole correction) then relaxed it for up to 12 steps, towards 0.12 eV/Å. Atoms tagged 0 stayed where the potentials put them, and those tagged 2 moved as one body. The undoped stacks' and crystalline oxides' values were calculated beforehand in the DFT code, with the same PAW files. A threshold shift is the vacuum step of a blank, which is the same stack with a layer of HfO₂, less this stack's.", "check_against_measurements": "This method missed its check: for six elements, differences between mean shifts were 0.32 V off, where 0.25 was allowed and predicting no change gives 0.44. That supports a large change's direction, and not its size. The other quantities are unchecked. Measured with Al alone, in other stacks: +40 mV for each 10¹⁴/cm² (Suarez-Segovia et al., IEEE Electron Device Letters), and +0.12 V for 0.56 nm of its oxide (Zheng et al., IEEE Transactions on Electron Devices, 2022). No measured shift was compared for Li.", "limits": "There is no silicon channel, gate metal or fixed charge, and the layer was put at the interface by hand. The potentials have no explicit long-range electrostatics. PET-MAD's energies favour large dipoles more than r²SCAN's do, so it probably exaggerates differences between layers. The slab's free faces can set its gap. The melt's height is fixed by an assumed volume for each oxide, which the added thickness mostly repeats.", "note": "This is one small glass. Its step scatters from glass to glass by 0.6 to 1.2 V, depending on the layer, so only the mean of many is a prediction. A state's shares are as the DFT code divides it among the atoms, and another division would give other shares.", "zero_of_the_shifts": "The blank only adds HfO₂ to HfO₂, which should shift nothing, yet its vacuum step lies 0.26 ± 0.05 V from that of the stack with no layer, for an unknown cause. So the zero of these shifts is unsure by about that much, and those from the blank were mostly more negative than the measured ones.", "threshold_shift_of_all_cells_V": {"mean": -0.633, "standard_error": 0.081, "cells": 126, "mean_from_the_stack_with_no_layer": -0.372}, "r2SCAN": {"vacuum_step_hafnia_less_silica_eV": -0.866, "slab_gap_eV": 4.372, "highest_filled_state_shares": {"Si": 0.01, "O": 0.94, "Hf": 0.01, "Li": 0.0, "Al": 0.04}, "lowest_empty_state_shares": {"Si": 0.01, "O": 0.49, "Hf": 0.49, "Li": 0.01, "Al": 0.0}, "threshold_shift_V": -0.929, "largest_force_left_eV_per_angstrom": 0.058, "dopants": {"Al": {"effective_coordination_number": 3.88, "oxygen_bond_angstrom": 1.751, "share_of_its_oxygens_on_Si": 0.57, "share_of_its_oxygens_on_Hf": 0.29}, "Li": {"effective_coordination_number": 3.45, "oxygen_bond_angstrom": 2.026, "share_of_its_oxygens_on_Si": 0.61, "share_of_its_oxygens_on_Hf": 0.61}}, "Si_O_Si_bridges": 42, "oxygens_on_one_Si": 12, "O_O_bonds": 0}, "structure_from_the_learned_potentials": {"cell_angstrom": [10.5, 10.5, 28.0], "elements": "Si O O Si O O Si O O O O O O O O O O O Si Si O Si O O O O Si Si O O Si O O Si Si O Si O Si Si O O O O Si Si O O O O O O O Si Si O O O Si Si Si O O Si O O O Si O O O Si O O O O Hf O O O O Hf O O O O Hf O O O O O O Hf O Hf O O Hf O O O O Hf Hf Hf Hf Hf O Hf Hf Hf Hf O Hf Hf Hf O Hf O O O O Hf O Hf O O O O O O O O O O Hf O O Hf O Hf O O O Li O O Li O Li Li Li Al Al O O Li", "tags": "00100110100011011001000010011011101100100111100001101101110010010111010111121121111211222212122221221222112121112122112211122111221212221122211211111111111111", "positions_angstrom": [[9.808, 4.388, 6.206], [6.827, 3.411, 7.999], [9.307, 6.0, 12.173], [0.954, 9.727, 6.653], [6.502, 7.398, 5.657], [4.904, 6.715, 10.092], [2.975, 4.475, 9.35], [2.878, 5.903, 8.561], [8.426, 7.36, 10.014], [0.759, 0.532, 5.667], [5.803, 4.938, 6.209], [9.678, 7.114, 7.661], [5.246, 5.284, 12.566], [6.656, 0.074, 11.798], [9.866, 4.404, 7.82], [3.271, 8.485, 9.412], [0.03, 3.134, 15.422], [4.779, 7.23, 7.494], [6.358, 0.833, 6.641], [9.197, 1.738, 10.962], [8.28, 4.0, 5.811], [10.03, 7.358, 6.098], [0.396, 3.266, 5.713], [7.738, 0.859, 7.54], [6.219, 4.526, 10.342], [0.888, 8.255, 5.972], [6.811, 3.658, 6.403], [9.725, 6.929, 10.889], [1.637, 10.01, 10.894], [4.859, 0.7, 7.357], [10.494, 4.277, 9.326], [0.837, 9.562, 13.45], [5.262, 2.088, 12.939], [3.263, 0.778, 7.791], [5.809, 3.332, 9.273], [3.487, 4.688, 10.902], [3.914, 7.117, 8.837], [10.159, 9.804, 7.675], [6.318, 1.62, 11.76], [6.037, 6.415, 6.852], [4.265, 3.652, 8.818], [0.494, 4.149, 13.17], [5.831, 2.028, 10.218], [1.544, 3.771, 9.254], [4.986, 5.409, 11.011], [0.844, 1.93, 6.518], [7.196, 6.24, 8.011], [6.655, 10.052, 5.66], [10.175, 5.834, 5.531], [2.247, 2.073, 14.079], [0.02, 5.78, 10.005], [2.39, 1.992, 7.081], [10.317, 8.343, 11.366], [3.161, 9.807, 10.404], [7.415, 8.677, 6.054], [10.084, 0.754, 11.907], [9.739, 3.188, 10.318], [3.362, 0.622, 9.415], [9.21, 0.554, 8.187], [8.287, 7.394, 8.429], [1.277, 3.336, 14.412], [6.299, 2.237, 5.796], [8.869, 8.301, 5.41], [0.422, 9.799, 11.936], [10.222, 1.77, 7.717], [8.965, 5.435, 14.587], [7.867, 2.344, 11.76], [7.76, 6.294, 15.365], [7.6, 8.695, 7.696], [8.916, 0.701, 9.746], [2.43, 9.941, 7.321], [10.184, 5.538, 13.495], [8.387, 2.876, 17.575], [8.175, 5.675, 16.839], [6.237, 5.649, 18.94], [6.296, 9.046, 22.579], [2.656, 4.077, 17.372], [1.017, 5.503, 16.908], [2.798, 9.048, 22.581], [2.924, 2.657, 18.808], [9.779, 7.91, 18.269], [8.023, 6.798, 18.527], [7.845, 7.913, 15.477], [4.542, 6.643, 20.576], [2.37, 4.37, 15.081], [3.661, 7.143, 13.982], [4.541, 2.645, 22.153], [9.794, 6.607, 22.538], [1.044, 9.368, 20.768], [2.794, 3.794, 22.59], [0.752, 3.137, 17.854], [6.292, 1.352, 22.524], [5.62, 10.154, 14.409], [2.795, 10.483, 21.047], [1.036, 1.397, 20.568], [6.296, 10.483, 21.051], [4.54, 1.392, 20.567], [6.29, 5.896, 14.93], [9.796, 10.487, 21.054], [9.796, 9.05, 22.585], [9.775, 5.374, 18.898], [4.545, 9.366, 20.762], [8.045, 1.396, 20.571], [4.546, 7.899, 22.157], [1.182, 1.342, 18.482], [8.066, 1.155, 18.362], [1.042, 2.645, 22.158], [2.873, 9.384, 16.958], [6.289, 3.794, 22.58], [0.998, 6.868, 18.422], [4.595, 6.817, 18.268], [9.743, 4.193, 16.996], [8.047, 7.899, 22.158], [2.78, 7.949, 18.534], [6.292, 5.234, 21.057], [2.793, 5.234, 21.063], [4.216, 1.142, 14.884], [1.542, 7.979, 16.27], [1.045, 7.901, 22.163], [9.792, 1.355, 22.528], [3.83, 5.674, 16.746], [2.941, 0.117, 18.797], [2.984, 10.164, 14.991], [9.794, 5.237, 21.064], [8.048, 6.645, 20.575], [2.445, 6.427, 15.305], [9.852, 0.393, 18.914], [6.231, 0.673, 18.962], [8.045, 4.119, 20.77], [8.048, 9.368, 20.765], [0.758, 6.594, 14.037], [2.795, 6.606, 22.534], [6.522, 8.052, 18.033], [2.79, 1.352, 22.518], [1.044, 4.121, 20.776], [6.298, 6.604, 22.528], [6.366, 9.175, 16.225], [4.752, 0.173, 16.773], [4.54, 4.116, 20.765], [8.042, 2.648, 22.157], [9.792, 3.796, 22.59], [4.448, 1.438, 18.349], [2.76, 5.389, 18.958], [1.04, 6.648, 20.58], [1.149, 0.14, 16.905], [2.809, 8.997, 13.426], [4.516, 8.148, 16.596], [7.842, 10.381, 16.868], [1.27, 0.447, 14.72], [6.146, 7.889, 12.851], [9.867, 9.574, 17.395], [7.828, 4.347, 11.596], [4.135, 3.633, 12.804], [5.33, 6.652, 13.677], [5.638, 9.492, 12.67], [4.036, 9.658, 11.774], [4.041, 2.544, 16.529], [0.286, 8.309, 14.686]]}, "structure_after_r2SCAN": {"cell_angstrom": [10.5, 10.5, 28.0], "elements": "Si O O Si O O Si O O O O O O O O O O O Si Si O Si O O O O Si Si O O Si O O Si Si O Si O Si Si O O O O Si Si O O O O O O O Si Si O O O Si Si Si O O Si O O O Si O O O Si O O O O Hf O O O O Hf O O O O Hf O O O O O O Hf O Hf O O Hf O O O O Hf Hf Hf Hf Hf O Hf Hf Hf Hf O Hf Hf Hf O Hf O O O O Hf O Hf O O O O O O O O O O Hf O O Hf O Hf O O O Li O O Li O Li Li Li Al Al O O Li", "tags": "00100110100011011001000010011011101100100111100001101101110010010111010111121121111211222212122221221222112121112122112211122111221212221122211211111111111111", "positions_angstrom": [[9.808, 4.388, 6.206], [6.827, 3.411, 7.999], [9.353, 6.031, 12.147], [0.954, 9.727, 6.653], [6.502, 7.398, 5.657], [4.89, 6.7, 10.091], [2.978, 4.477, 9.348], [2.878, 5.903, 8.561], [8.437, 7.371, 10.009], [0.759, 0.532, 5.667], [5.803, 4.938, 6.209], [9.678, 7.114, 7.661], [5.251, 5.255, 12.559], [6.78, 0.062, 11.618], [9.866, 4.404, 7.82], [3.29, 8.5, 9.371], [0.362, 3.161, 15.18], [4.779, 7.23, 7.494], [6.358, 0.833, 6.641], [9.262, 1.759, 10.935], [8.28, 4.0, 5.811], [10.03, 7.358, 6.098], [0.396, 3.266, 5.713], [7.738, 0.859, 7.54], [6.214, 4.521, 10.337], [0.888, 8.255, 5.972], [6.811, 3.658, 6.403], [9.753, 6.967, 10.863], [1.712, 9.984, 10.885], [4.859, 0.7, 7.357], [10.515, 4.302, 9.314], [0.933, 9.611, 13.416], [5.395, 2.079, 12.845], [3.263, 0.778, 7.791], [5.812, 3.342, 9.26], [3.473, 4.685, 10.901], [3.914, 7.117, 8.837], [10.159, 9.804, 7.675], [6.42, 1.598, 11.654], [6.037, 6.415, 6.852], [4.265, 3.652, 8.818], [0.706, 4.203, 12.916], [5.888, 2.012, 10.146], [1.553, 3.773, 9.223], [4.976, 5.392, 11.011], [0.844, 1.93, 6.518], [7.196, 6.24, 8.011], [6.655, 10.052, 5.66], [10.175, 5.834, 5.531], [2.549, 2.177, 13.748], [0.048, 5.814, 9.977], [2.39, 1.992, 7.081], [10.337, 8.386, 11.339], [3.224, 9.814, 10.365], [7.415, 8.677, 6.054], [10.178, 0.794, 11.867], [9.774, 3.209, 10.293], [3.373, 0.65, 9.406], [9.21, 0.554, 8.187], [8.287, 7.394, 8.429], [1.553, 3.4, 14.128], [6.299, 2.237, 5.796], [8.869, 8.301, 5.41], [0.485, 9.824, 11.913], [10.222, 1.77, 7.717], [9.294, 5.387, 14.55], [7.931, 2.359, 11.728], [8.033, 6.343, 15.185], [7.6, 8.695, 7.696], [8.946, 0.706, 9.745], [2.43, 9.941, 7.321], [10.397, 5.557, 13.334], [8.674, 3.005, 17.247], [8.397, 5.764, 16.67], [6.516, 5.806, 18.66], [6.61, 9.228, 22.288], [2.934, 4.194, 17.089], [1.303, 5.612, 16.608], [3.112, 9.231, 22.29], [3.228, 2.813, 18.536], [10.077, 8.08, 17.966], [8.326, 6.99, 18.263], [8.153, 7.958, 15.238], [4.856, 6.825, 20.285], [2.645, 4.475, 14.73], [3.9, 7.325, 13.794], [4.854, 2.828, 21.862], [10.108, 6.789, 22.246], [1.358, 9.55, 20.476], [3.108, 3.976, 22.299], [1.031, 3.291, 17.595], [6.606, 1.535, 22.232], [5.884, 10.14, 14.186], [3.108, 10.665, 20.756], [1.35, 1.58, 20.276], [6.61, 10.666, 20.759], [4.854, 1.575, 20.276], [6.59, 5.926, 14.701], [10.109, 10.669, 20.762], [10.11, 9.233, 22.294], [10.107, 5.549, 18.606], [4.859, 9.548, 20.47], [8.358, 1.579, 20.28], [4.86, 8.082, 21.866], [1.487, 1.497, 18.199], [8.377, 1.301, 18.068], [1.356, 2.827, 21.866], [3.176, 9.496, 16.72], [6.603, 3.976, 22.289], [1.273, 7.009, 18.122], [4.856, 6.919, 18.001], [10.024, 4.325, 16.685], [8.361, 8.082, 21.867], [3.065, 8.092, 18.284], [6.606, 5.416, 20.765], [3.107, 5.417, 20.772], [4.503, 1.204, 14.641], [1.81, 8.074, 16.058], [1.359, 8.084, 21.871], [10.106, 1.537, 22.237], [4.086, 5.8, 16.43], [3.256, 0.279, 18.509], [3.248, 10.25, 14.748], [10.108, 5.419, 20.773], [8.362, 6.828, 20.284], [2.656, 6.522, 15.039], [10.164, 0.556, 18.624], [6.544, 0.827, 18.668], [8.359, 4.302, 20.479], [8.362, 9.55, 20.474], [0.952, 6.667, 13.795], [3.108, 6.788, 22.242], [6.839, 8.236, 17.806], [3.104, 1.534, 22.227], [1.357, 4.303, 20.484], [6.611, 6.786, 22.237], [6.678, 9.3, 15.996], [5.083, 0.297, 16.514], [4.854, 4.299, 20.474], [8.356, 2.83, 21.866], [10.106, 3.978, 22.298], [4.758, 1.593, 18.068], [3.091, 5.539, 18.655], [1.354, 6.83, 20.288], [1.456, 0.276, 16.636], [2.973, 9.08, 13.263], [4.836, 8.272, 16.374], [8.177, 10.506, 16.586], [1.519, 0.537, 14.576], [6.365, 7.841, 12.59], [10.176, 9.768, 17.104], [7.804, 4.378, 11.645], [4.058, 3.598, 12.85], [5.536, 6.698, 13.534], [5.812, 9.439, 12.489], [4.172, 9.666, 11.671], [4.277, 2.643, 16.235], [0.388, 8.329, 14.602]]}, "run_times": ["melt and quench of 2 cells with the learned potential PET-MAD, 64 runs (158 atoms): 1,994 to 8,509 s each on 4 vCPUs (AMD EPYC, Intel Xeon).", "r²SCAN relaxation, 126 runs (158 atoms): 89 to 1,089 s each on 16 vCPUs (AMD EPYC, Intel Xeon).", "HSE06 single point, 4 runs (158 atoms): 384 to 628 s each on 16 vCPUs (AMD EPYC, Intel Xeon)."]}